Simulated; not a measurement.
{"formula": "CeCoIn5", "space_group": "P4/mmm", "property": "relaxed structure and ground state", "method": {"name": "BLYP", "program": "dft", "in_general": "The crystal is relaxed with density functional theory in a plane-wave PAW code, using BLYP, a GGA functional, with spin. DFT starts from a learned potential's guess (PET-MAD or PET-OMat) where that lies near the starting structure, and from the starting structure too where the guess goes far. A few collinear magnetic orders are tried wherever a moment survives, and the relaxation keeps the starting symmetry unless such an order lowers it. All this is at 0 K, for perfectly ordered crystals, without zero-point energy, spin–orbit coupling, a Hubbard U or long-range dispersion forces."}, "notes": ["Ce's 4f electrons are in the valence. Functionals often place such levels poorly, and we haven't tested BLYP on them."], "structure": {"cell": {"a": 4.76, "c": 7.762}, "sites": [["Ce", "1a", 0, 0, 0], ["Co", "1b", 0, 0, 0.5], ["In", "1c", 0.5, 0.5, 0], ["In", "4i", 0, 0.5, 0.3098]], "relaxed_in": "BLYP", "starting_structure": "a measured one from the Crystallography Open Database", "before_relaxation": {"space_group": "P4/mmm", "cell": {"a": 4.601, "c": 7.54}, "sites": [["Ce", "1a", 0, 0, 0], ["Co", "1b", 0, 0, 0.5], ["In", "1c", 0.5, 0.5, 0], ["In", "4i", 0, 0.5, 0.3103]]}}, "values": {"volume_Å3_per_atom": 25.12, "density_g_per_cm3": 7.3, "formation_energy_eV_per_atom": -0.214, "band_gap_eV": 0.0, "magnetic_order": "antiferromagnetic", "net_spin_moment_μB_per_formula_unit": 0.0, "largest_atomic_spin_moment_μB": 0.9}, "measured": ["Measured at an unlisted temperature: a = 4.601 Å and c = 7.540 Å (Izvestiya Akademii Nauk SSSR, Metally, page 213, 1989; COD 1524640). The relaxed volume is 10.2% larger. In the measured cell, the relaxed fractional coordinates put every atom within 0.01 Å of its measured place."], "notes_on_the_results": {"notes": ["Relaxed CeCoIn₅: space group P4/mmm, 7 atoms in the primitive cell, 25.12 Å³ per atom, 7.30 g/cm³", "Neighbours: Ce has 12 In (4 at 3.37 and 8 at 3.38 Å). Co has 8 In at 2.80 Å [cube]. In1 has 4 Ce at 3.37 Å and 8 In at 3.38 Å [cuboctahedron]. In2 has 2 Co at 2.80 Å, 7 In (1 at 2.95, 4 at 3.37 and 2 at 3.38 Å) and 2 Ce at 3.38 Å. The shortest Ce–Co distance is 3.88 Å.", "Formation energy: −0.214 eV per atom, from fcc Ce (space group Fm-3m), ferromagnetic hcp Co (space group P6_3/mmc) and tetragonal In (space group I4/mmm).", "Magnetism: antiferromagnetic, with no net moment. Spins are opposed in all of the Ce–Ce pairs at 4.76 Å and in none at 6.73 Å. The spins form alternating (110) layers, 3.4 Å apart. The moments within atomic spheres, whose radii are about 0.4 of each atom's shortest bond and so grow with it, are Ce ±0.90, Co ±0.33 μB.", "This is the lowest state found from seven collinear starts. On the structure relaxed from parallel spins, rougher runs with fewer k-points give the states these energies in meV per Ce, by the share of pairs that are opposed: this order (all of Co–Co at 4.76 Å and all of Ce–Ce at 4.76 Å), −3.1; parallel (0.1 μB on Co), 0; all of Ce–Ce at 4.76 Å (no moment on Co), +3.6. With the full k-points, and relaxed only where that promised a gain, this state lies 5.2 meV per Ce below parallel spins. Relaxing this order promised next to no gain, so its structure is the one to which the parallel start relaxed. The list leaves out further states, from +3.8 up.", "Band gap (BLYP): none, so it is a metal. The density of states at the Fermi level, averaged over about 0.1 eV, is 1.26 per eV per atom."]}, "run_times": {"this_calculation": ["BLYP single point, 11 runs: from 5 s (7 atoms, 192 k-points, light settings) to 2.2 min (14 atoms, 128 k-points, spin-polarised, light settings) on 4 vCPUs, summing to 11 min.", "BLYP single point, 3 runs (spin-polarised, light settings): from 27 s to 1.8 min (both of those: 14 atoms, 128 k-points) on 16 vCPUs, summing to 2.8 min.", "BLYP relaxation (7 atoms, 256 k-points, spin-polarised, 6 steps): 1.9 min on 4 vCPUs (AMD EPYC).", "BLYP single point with band energies, 2 runs (14 atoms, 256 k-points, bands at 88 k-points, spin-polarised): 46 s to 2.2 min each on 16 vCPUs (AMD EPYC).", "Together these used 2.4 vCPU-hours."]}}